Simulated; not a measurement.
{"formula": "K2Cd(SeO3)2", "space_group": "R-3m", "property": "Seebeck coefficient against doping and temperature", "of": {"carriers": "holes"}, "method": {"name": "Boltzmann equation at a constant relaxation time, on HSE06's bands with spin–orbit coupling, as our own script fitted them to its levels and r²SCAN's", "program": "The DFT code and BoltzTraP2 26.3.1", "known_error": "In our only tests with gaps over 1 eV in r²SCAN, on three oxides and TiCoSb, whose gaps reach 2.2 eV, it fell short of all 14 measured coefficients, typically by a third."}, "notes": ["BoltzTraP2 interpolated the bands from 58 k-points that symmetry leaves distinct, and misses further points near the edges by about 2 meV.", "Each mass is that of one parabolic band with as many holes and the same conductivity or Seebeck coefficient.", "The values without an axis are for grains of all orientations side by side.", "While one sign of carrier conducts, the coefficient depends on how the relaxation time changes with energy, and not on its length. The second set of values has scattering in proportion to the density of states, which in doped crystals missed measurements by more, nearly always falling short, and sometimes had the wrong sign.", "Doping only moves the Fermi level in the static crystal's bands, which is crude at 10²¹ per cm³. Phonon drag and polarons are left out, and whether the crystal can be so doped or so heated isn't calculated.", "The remaining notes are on the crystal's structure and ground state.", "The gap in r²SCAN is typically 20 to 30% too narrow, by our tests."], "caution": "Some of these results are doubtful; see the notes after them.", "values": {"net_doping_per_cm3": [1e+18, 1e+19, 1e+20, 1e+21], "seebeck_coefficient_microvolt_per_K": {"300 K": [797, 599, 400, 198], "600 K": [820, 622, 423, 220], "900 K": [838, 640, 441, 240]}, "seebeck_coefficient_with_scattering_by_density_of_states_microvolt_per_K": {"300 K": [819, 621, 423, 226], "600 K": [866, 668, 469, 269], "900 K": [884, 686, 487, 287]}, "seebeck_coefficient_by_axis_microvolt_per_K": {"a": {"300 K": [798, 600, 401, 199], "600 K": [821, 623, 424, 221], "900 K": [838, 640, 441, 240]}, "c": {"300 K": [782, 584, 384, 178], "600 K": [799, 600, 402, 197], "900 K": [837, 639, 441, 243]}}, "conductivity_over_relaxation_time_1e18_per_ohm_m_s": {"300 K": [0.003, 0.03, 0.29, 2.8], "600 K": [0.0023, 0.023, 0.23, 2.2], "900 K": [0.002, 0.02, 0.19, 1.9]}, "conductivity_over_relaxation_time_by_axis_1e18_per_ohm_m_s": {"a": {"300 K": [0.0042, 0.042, 0.42, 4.0], "600 K": [0.0033, 0.033, 0.33, 3.2], "900 K": [0.0028, 0.028, 0.28, 2.7]}, "c": {"300 K": [0.00048, 0.0048, 0.048, 0.45], "600 K": [0.00032, 0.0032, 0.032, 0.29], "900 K": [0.00025, 0.0025, 0.025, 0.24]}}, "fermi_level_below_the_valence_band_top_eV": {"300 K": [-0.2, -0.14, -0.08, -0.01], "600 K": [-0.42, -0.3, -0.18, -0.06], "900 K": [-0.66, -0.48, -0.3, -0.11]}, "conductivity_mass_in_electron_masses": {"300 K": [9.5, 9.5, 9.6, 9.9], "600 K": [12, 12, 12, 13], "900 K": [14, 14, 14, 15]}, "seebeck_mass_in_electron_masses": {"300 K": [11, 11, 10, 9.5], "600 K": [6.3, 6.3, 6.2, 5.7], "900 K": [4.8, 4.8, 4.8, 4.5]}, "highest_power_factor_over_relaxation_time_1e10_W_per_m_K2_s": {"300 K": 11, "600 K": 11, "900 K": 11}, "doping_at_that_power_factor_per_cm3": {"300 K": 1e+21, "600 K": 1e+21, "900 K": 1e+21}, "seebeck_coefficient_at_that_power_factor_microvolt_per_K": {"300 K": 198, "600 K": 220, "900 K": 240}, "gap_of_these_bands_eV": 5.46}, "structure": {"cell": {"a": 5.699, "c": 18.914}, "sites": [["K", "6c", 0, 0, 0.196], ["Cd", "3a", 0, 0, 0], ["Se", "6c", 0, 0, 0.3762], ["O", "18h", 0.1561, 0.8439, 0.5861]], "relaxed_in": "r²SCAN", "starting_structure": "a measured one from the Crystallography Open Database"}, "ground_state": {"method": "r²SCAN", "program": "dft", "energy_above_hull_meV_per_atom": 0, "magnetic_order": "none"}, "notes_on_the_results": {"notes": ["The holes are so heavy that they may hop rather than move in bands, which the calculation assumes.", "The bands are r²SCAN's, corrected by a fit to HSE06's own levels at 49 k-points. Near the edges the fit misses a point that is left out of it by about 12 meV, on average.", "The bands have a gap of 5.46 eV, against a gap of 4.48 eV in r²SCAN with spin–orbit coupling.", "Within 0.3 eV of their top, the valence bands have maxima at a point near k = (0.36, 0.27, 0.51) (2 valleys). Here k is in the reciprocal axes of the conventional cell. Valleys with a barrier of under 15 meV between them count as one.", "The highest power factor is sought among the dopings of 10¹⁷ to 10²¹ per cm³ that give the coefficient the carriers' own sign, and leave the Fermi level within 0.5 eV of the gap. At 300, 600 and 900 K it is still rising at one of those limits."]}, "run_times": {"this_property": ["r²SCAN+SOC single point with band energies, 4 runs (11 atoms, 4×4×4 k-mesh): from 6 s (bands at 8 k-points) to 12 s (bands at 44 k-points) on 16 vCPUs, summing to 35 s.", "r²SCAN+SOC single point with band energies (11 atoms, 4×4×4 k-mesh, bands at 5 k-points): 16 s on 4 vCPUs (Intel Xeon).", "Gaussian-process model of a hybrid's correction to the bands, 4 runs: 1 s each on 4 vCPUs (AMD EPYC), summing to 4 s.", "HSE06+SOC single point with band energies, 3 runs (11 atoms, 25 k-points, light settings): from 84 s (bands at 18 k-points) to 2.1 min (bands at 13 k-points) on 16 vCPUs, summing to 5.3 min.", "BoltzTraP2, band interpolation and Boltzmann transport (11 atoms, 10 bands, 58 irreducible k-points): 5 s on 4 vCPUs (AMD EPYC).", "BoltzTraP2, band interpolation and search for valleys (11 atoms, 10 bands, 58 irreducible k-points): 2 s on 4 vCPUs (AMD EPYC).", "Together these used 96 vCPU-minutes."]}}